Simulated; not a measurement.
{"formula": "CsGdFeO3", "space_group": "P2_1/m", "property": "refractive index and optical absorption", "method": {"name": "r²SCAN+U by independent particles, moved to HSE06's gap, without excitons, local fields, phonons or spin–orbit coupling", "program": "dft", "known_error": "We have no test on magnets, and in our tests on 54 other crystals with direct gaps over 1.2 eV, it missed the refractive index measured below the gap by 3% on average."}, "notes": ["In a magnet one shift for all transitions is crude, and those within an ion's own shell, which colour many such crystals, are missing. r²SCAN+U misplaces the f levels of Gd, so the transitions from or to them are unreliable.", "The onsets share the error of HSE06's gap. In our tests on 44 magnetic insulators of 3d metals, HSE06 missed the measured gap, mostly an edge of absorption, by 0.7 eV on average, and was usually too wide.", "The remaining notes are on the crystal's structure and ground state.", "In our tests on oxides, the gap in r²SCAN with a U missed measured ones by 0.5 eV on average, and was about as often too wide as too narrow.", "r²SCAN+U can choose the wrong magnetic order, or give one to a crystal that really has none.", "With a U, an order of the d orbitals can distort a crystal far more than it really does."], "caution": "The crystal's structure or ground state is in some doubt; see the notes after the results.", "values": {"refractive_index_at_long_wavelengths": 1.93, "electronic_permittivity": 3.73, "refractive_index_at_589_nm": 2.0, "refractive_index_at_589_nm_by_polarisation": {"perpendicular to the ab plane": 1.87, "along b": 2.05, "along a": 2.07}, "birefringence_at_long_wavelengths": 0.153, "birefringence_at_589_nm": 0.197, "abbe_number": null, "onset_of_direct_absorption_at_1_per_μm_eV": 2.67, "onset_above_band_gap_eV": 0.07, "onset_of_direct_absorption_at_10_per_μm_eV": 4.06, "direct_absorption_at_589_nm_per_μm": 0, "efficiency_of_an_ideal_solar_cell_0.5_μm_thick_by_direct_absorption_percent": 8.3}, "structure": {"cell": {"a": 3.614, "b": 9.332, "c": 6.95, "beta": 104.91}, "sites": [["Cs", "2e", 0.2598, 0.25, 0.5253], ["Gd", "2a", 0, 0, 0], ["Fe", "2e", 0.5353, 0.25, 0.0627], ["O", "2e", 0.949, 0.25, 0.9158], ["O", "4f", 0.4036, 0.5643, 0.7996]], "relaxed_in": "r²SCAN+U (U = 2.5 eV on Fe)", "starting_structure": "a calculated one from the Open Quantum Materials Database"}, "ground_state": {"method": "r²SCAN+U", "program": "dft", "energy_above_hull_meV_per_atom": 163, "magnetic_order": "antiferromagnetic", "kind_of_order_is_decided_in_this_method": false}, "notes_on_the_results": {"notes": ["Every transition is moved up by 0.53 eV, which makes the least direct gap 2.59 eV, as in HSE06. That is also its band gap.", "The transition across r²SCAN+U's least direct gap is forbidden or nearly so: its Kane energy 2|p|²/m is under 0.01 eV. No transition at that point up to 3.0 eV higher has a mean Kane energy of 1 eV.", "Some polarisation reaches 1 per μm at 2.65 eV, and at 3.81 eV all of them do, a spread of 1.16 eV. The first polarisation lies along a and the last at 27° from c, 50° apart. In between, the strongest absorption falls back to 1.5 per μm, at 3.70 eV.", "Up to 10 eV, the mean ε₂, smoothed by 0.1 eV, has peaks of 0.43 at 3.0 eV, 2.6 at 5.8 eV and 3.4 at 8.9 eV.", "The mean index rises by 0.0807 from 656 to 486 nm, for an Abbe number of 12.4, which doesn't count, since the crystal absorbs at or near those wavelengths.", "Sunlight (AM1.5G) offers 5.1 mA/cm² above the band gap of 2.59 eV, of which a film 500 nm thick on a mirror, with no reflection at its front, absorbs 3.9. With only the radiative loss of a perfect absorber with that gap, a film's efficiency would be 8.3%.", "The remaining notes are on the crystal's structure and ground state.", "The crystal's structure is within 0.1 Å of space group Cmcm.", "The crystal's relaxation began in space group Cmcm with 12 atoms in the primitive cell, and didn't keep that symmetry.", "Started from a learned potential's guess instead, DFT relaxes the crystal into another form, with space group Cmcm and 19.03 Å³ per atom, which is 55 meV per atom lower, and which the energy above the hull doesn't count.", "In rougher runs, whose k-points may differ, another magnetic order lies only 2.8 meV per Gd or Fe atom above the one that is given, and has a gap in r²SCAN+U that is about 0.9 eV narrower."]}, "run_times": {"this_property": ["HSE06 single point with band energies (24 atoms, 20 k-points, bands at 7 k-points, spin-polarised): 1.9 min on 16 vCPUs (Intel Xeon).", "r²SCAN+U single point with independent-particle optics (24 atoms, 90 k-points, 279 bands, k·p interpolation between the k-points, spin-polarised): 5.9 min on 16 vCPUs (Intel Xeon).", "r²SCAN+U single point with independent-particle optics (24 atoms, 90 k-points, 1 k-point for the optics, 106 empty bands, spin-polarised): 91 s on 16 vCPUs (Intel Xeon).", "Together these used 2.5 vCPU-hours."]}}